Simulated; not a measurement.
{"formula": "MgHfCoPt", "space_group": "F-43m", "property": "magnetic ground state among collinear orders", "method": {"name": "r²SCAN", "program": "dft", "known_error": "On metals of V to Ni other than oxides and halides in our tests, it told rightly whether a magnet has a net moment or is an antiferromagnet in 82 of 96, made strong magnets' net moments 14% too large on average, and gave moments to 13 of 22 that have no magnetic order. Its competing phases and elements may have used any of our builds. Put on one zero, their energies agreed within 0.13 meV per atom in nine of ten, but about one magnetic run in fifty ended in another state."}, "notes": ["The moments are spins alone, and a site's is that within a sphere whose radius is about 0.4 of its atom's shortest bond.", "The values with spin–orbit coupling rest on a further run, with no atom moved and the spins started along c. All the others leave it out.", "r²SCAN puts the magnetic metals Cr, Fe and Co too low in energy beside many of their compounds, so one that has been made can seem unstable, most of all where that element is among its competing phases.", "Plain r²SCAN's moments in the antiferromagnetic metals that we tested were about right where the measured ones are large, but 1 to 2 μB too high where those are about 2 μB or less. Plain r²SCAN also gives moments, small or large, to many metals that have no magnetic order."], "caution": "Some of these results are doubtful; see the notes after them.", "values": {"magnetic_order": "antiferromagnetic", "kind_of_order_is_decided_in_this_method": true, "net_moment_μB_per_formula_unit": 0.0, "site_moments_μB": {"Co": [1.55, -1.55], "Pt": [0.06, -0.06]}, "with_spin_orbit": {"sizes_of_spin_moments_μB": {"Co": 1.56}}, "without_it_on_the_same_k_points": {"sizes_of_spin_moments_μB": {"Co": 1.56}}, "list_of_orders": [{"order": "the ground state's order (spins opposed in 2/3 of the Co–Co pairs at 4.49 Å and none at 6.34 Å)", "energy_meV_per_magnetic_atom": -21}, {"order": "parallel spins", "energy_meV_per_magnetic_atom": 0}, {"order": "spins opposed in 2/3 of the Co–Co pairs at 4.49 Å and 1/3 at 6.34 Å", "energy_meV_per_magnetic_atom": 65}, {"order": "spins opposed in half of the Co–Co pairs at 4.49 Å and all at 6.34 Å", "energy_meV_per_magnetic_atom": 215}]}, "structure": {"cell": {"a": 6.345}, "sites": [["Mg", "4a", 0, 0, 0], ["Hf", "4b", 0.5, 0.5, 0.5], ["Co", "4c", 0.25, 0.25, 0.25], ["Pt", "4d", 0.75, 0.75, 0.75]], "relaxed_in": "r²SCAN", "starting_structure": "a calculated one from the Alexandria database"}, "ground_state": {"method": "r²SCAN", "program": "dft", "energy_above_hull_meV_per_atom": 15}, "notes_on_the_results": {"notes": ["By their coarse meshes of k-points, the list's energies can be several meV off.", "Spins are opposed in 2/3 of the Co–Co pairs at 4.49 Å and in none at 6.34 Å. The spins form alternating (100) layers, 3.2 Å apart.", "This is the lowest state found from five collinear starts. The list's distances and energies, per Co, are from rougher runs with fewer k-points, on the structure relaxed from parallel spins. With the full k-points, and relaxed only where that promised a gain, this state lies 25 meV per Co below parallel spins. Relaxing this order promised next to no gain, so its structure is the one to which the parallel start relaxed. The list leaves out the state without moments, which lies at +492."]}}